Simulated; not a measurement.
{"formula": "Ca5CoO6", "space_group": "C2/m", "property": "band gap", "method": {"name": "HSE06, without phonons or spin–orbit coupling", "program": "dft", "known_error": "In our tests on 44 magnetic insulators of 3d metals, HSE06 missed the measured gap, mostly an edge of absorption, by 0.7 eV on average, and was usually too wide."}, "notes": ["The least direct gap is taken within one spin.", "HSE06's band edges were sought on its k-mesh, at points where the ground state's bands lie at or near their edges, and where its own levels pointed to a narrower gap. So a place that symmetry doesn't fix is usually taken from those bands, and is only rough.", "Excitations within a partly filled d shell can absorb light far below this gap.", "Coordinates of k are in the reciprocal axes of the conventional cell.", "The remaining notes are on the crystal's structure and ground state.", "r²SCAN+U can choose the wrong magnetic order, or give one to a crystal that really has none."], "caution": "The crystal's structure or ground state is in some doubt; see the notes after the results.", "values": {"band_gap_eV": 4.25, "gap_type": "indirect", "valence_top_at": "zone-boundary point k = (0, 1, 0)", "conduction_bottom_at": "near k = (0.6, 0, −0.47)", "least_direct_gap_eV": 4.31, "least_direct_gap_at": "zone-boundary point k = (0, 1, 0)", "sizes_of_the_largest_moments_within_atomic_spheres_μB": {"Co": 2.69}}, "structure": {"cell": {"a": 5.76, "b": 10.001, "c": 5.757, "beta": 109.44}, "sites": [["Ca", "2a", 0, 0, 0], ["Ca", "4g", 0, 0.3361, 0], ["Ca", "4h", 0, 0.1675, 0.5], ["Co", "2d", 0, 0.5, 0.5], ["O", "4i", 0.2593, 0, 0.7417], ["O", "8j", 0.2434, 0.3385, 0.7457]], "relaxed_in": "r²SCAN+U (U = 2.3 eV on Co)", "starting_structure": "a calculated one from the Alexandria database"}, "ground_state": {"method": "r²SCAN+U", "program": "dft", "energy_above_hull_meV_per_atom": 39, "band_gap_eV": 3.21, "magnetic_order": "ferromagnetic", "kind_of_order_is_decided_in_this_method": false}, "notes_on_the_results": {"notes": ["Both edges belong to the minority spin.", "The remaining notes are on the crystal's structure and ground state.", "The magnetic order is undecided, since the lowest states are too close to rank with confidence.", "The gap depends on the order: in r²SCAN+U and on the same k-points, another state, with opposed spins and no net moment, has a gap that is 0.14 eV wider."]}, "run_times": {"this_property": ["HSE06 single point with band energies (12 atoms, 36 k-points, bands at 7 k-points, spin-polarised): 38 s on 16 vCPUs (AMD EPYC)."]}}